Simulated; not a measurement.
{"formula": "TbTi2Ga4", "space_group": "I4/mmm", "property": "magnetic ground state among collinear orders", "method": {"name": "r²SCAN", "program": "our DFT code", "known_error": "On metals with no moment on V to Ni or in an f shell in our tests, it told rightly whether a magnet has a net moment or is an antiferromagnet in 4 of 7, gave moments to 7 of 18 that have no magnetic order, and made weak magnets' moments several times too large. Its competing phases and elements may have used one too. Put on one zero, their energies agreed within 0.13 meV per atom in nine of ten, but about one magnetic run in fifty ended in another state."}, "notes": ["The moments are spins alone, and a site's is that within a sphere whose radius is about 0.4 of its atom's shortest bond.", "Tb is calculated as trivalent, with its 4f electrons held in the core, so their moment and levels are left out. Its PAW file is pslibrary's, regenerated with an added f projector that was set by agreement with VASP.", "r²SCAN can give a metal moments that are too large, or that the real one lacks, and can choose the wrong order."], "caution": "Some of these results are doubtful; see the notes after them.", "values": {"magnetic_order_without_4f_moments": "antiferromagnetic", "kind_of_order_is_decided_in_this_method": true, "net_moment_without_4f_moments_μB_per_formula_unit": 0.0, "site_moments_without_4f_moments_μB": {"Ti": [0.77, -0.77]}, "list_of_orders": [{"order": "the ground state's order (spins opposed in none of the Ti–Ti pairs at 2.76 Å and all at 4.73 Å)", "energy_meV_per_magnetic_atom": -13.3}, {"order": "spins opposed in none of the Ti–Ti pairs at 2.76 Å and half at 4.73 Å", "energy_meV_per_magnetic_atom": -9.6}, {"order": "spins opposed in none of the Ti–Ti pairs at 2.76 Å and 3/4 at 4.73 Å", "energy_meV_per_magnetic_atom": -9.0}, {"order": "parallel spins", "energy_meV_per_magnetic_atom": 0}, {"order": "spins opposed in all of the Ti–Ti pairs at 2.76 Å and none at 4.73 Å (0.3 μB on Ti)", "energy_meV_per_magnetic_atom": 24}]}, "structure": {"cell": {"a": 6.684, "c": 5.547}, "sites": [["Tb", "2a", 0, 0, 0], ["Ti", "4d", 0, 0.5, 0.25], ["Ga", "8h", 0.3059, 0.3059, 0]], "relaxed_in": "r²SCAN", "starting_structure": "a calculated one from the Materials Project"}, "ground_state": {"method": "r²SCAN", "program": "our DFT code", "energy_above_hull_meV_per_atom": 26}, "notes_on_the_results": {"notes": ["By their coarse meshes of k-points, the list's energies can be several meV off.", "Spins are parallel out to 2.77 Å, and opposed in all of the Ti–Ti pairs at 4.73 Å and in all at 5.48 Å. The spins form alternating (100) layers, 3.3 Å apart.", "This is the lowest state found from 12 collinear starts. The list's distances and energies, per Ti, are from rougher runs with fewer k-points, on the structure relaxed from parallel spins. With the two compared states relaxed and with the full k-points, this state lies 12.8 meV per Ti below parallel spins. The list leaves out further states, from +13.4 up."]}}